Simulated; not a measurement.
{"formula": "Ba4PbTi3O12", "space_group": "Im-3m", "property": "Bader charges", "method": {"name": "r²SCAN, with Bader's analysis of the density", "program": "our DFT code", "known_error": "In our tests on over 100 crystals, our DFT code's and VASP's mean charges of an element differed by 0.01 e in the median, and by about 0.3 e at most, in perchlorates, where our DFT code's match a calculation with all the electrons."}, "notes": ["A Bader charge is not an oxidation state: in a salt it's usually smaller, and in an alloy it also counts how the atoms share the space.", "Our own script averages the atoms' charges, and gives any maximum of the density on a bond between two like atoms of a non-metal or metalloid to those atoms.", "The values leave out spin–orbit coupling.", "The remaining notes are on the crystal's structure and ground state.", "The gap in r²SCAN is typically 20 to 30% too narrow, by our tests."], "values": {"mean_charges_e": {"Ba": 1.58, "Pb": 2.18, "Ti": 2.32, "O": -1.29}, "mean_basin_volumes_Å3": {"Ba": 21.0, "Pb": 12.4, "Ti": 7.0, "O": 12.6}}, "structure": {"cell": {"a": 8.13}, "sites": [["Ba", "8c", 0.25, 0.25, 0.25], ["Pb", "2a", 0, 0, 0], ["Ti", "6b", 0, 0.5, 0.5], ["O", "12d", 0.25, 0, 0.5], ["O", "12e", 0.2628, 0, 0]], "relaxed_in": "r²SCAN", "starting_structure": "a calculated one from the Alexandria database"}, "ground_state": {"method": "r²SCAN", "program": "our DFT code", "energy_above_hull_meV_per_atom": 20, "magnetic_order": "none"}, "run_times": {"this_property": ["Our DFT code, r²SCAN single point with Bader charges (20 atoms, 6×6×6 k-mesh): 20 s on 4 vCPUs (Intel Xeon)."]}}